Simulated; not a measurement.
{"formula": "Ba4Bi2O", "space_group": "I4mm", "property": "point defect", "of": {"defect": "Bi on O's site"}, "method": {"name": "DD-RSH-CAM supercell at one k-point, with the atoms held where r²SCAN+rVV10 left them after a search in PBEsol, and corrected for its size", "program": "VASP 6.6.1, with our DFT code for the band gap and the permittivities, and pydefect 0.10.1 for the correction"}, "notes": ["Charges from +3 to −1 were calculated, in a supercell of 56 atoms whose images lie 10.5 Å apart. There, at one mean-value k-point, away from Γ, VASP relaxed 18 defect structures with PBEsol, and then, with r²SCAN+rVV10, the best at each charge that the defect held. A relaxation stops, often at its first step in the second functional, once it is predicted to gain under 4 meV more in the first or 8 meV in the second, and that gain is counted. One that runs out of steps may have up to 50 meV left. The size correction (after Kumagai and Oba) uses a static permittivity of 19 to 24 by axis.", "In our tests on nine oxides of Zn, Cd or main-group metals, DD-RSH-CAM's gap was always wider than the measured one, by 0.7 eV on average. So this gap may be too wide, and levels may lie nearer one edge or both than is given.", "The remaining notes are on the crystal's structure and ground state.", "The ground state's two gaps alone don't show whether spin–orbit coupling has inverted the bands.", "Without spin–orbit coupling, the gap in r²SCAN+rVV10 of a compound of Pb, Bi or Po can be far wider than the real one, as it is in PbTe and Bi₂Te₃.", "With spin–orbit coupling a gap in r²SCAN+rVV10 is usually too narrow, unless the bands are inverted, so it needn't be nearer the real one than the gap without."], "structure": {"cell": {"a": 5.26, "c": 18.766}, "sites": [["Ba", "2a", 0, 0, 0], ["Ba", "2a", 0, 0, 0.3436], ["Ba", "4b", 0, 0.5, 0.1632], ["Bi", "2a", 0, 0, 0.5276], ["Bi", "2a", 0, 0, 0.8023], ["O", "2a", 0, 0, 0.144]], "relaxed_in": "r²SCAN+rVV10", "starting_structure": "a calculated one from the Materials Project"}, "values": {"host_band_gap_eV": 1.12, "further_charges_may_be_stable": true}, "ground_state": {"method": "r²SCAN+rVV10", "program": "our DFT code", "energy_above_hull_meV_per_atom": 0, "magnetic_order": "none"}, "notes_on_the_results": {"notes": ["VASP then ran DD-RSH-CAM on five of the defect's structures and on the perfect cell, with the atoms held. Those are the states that were stable in r²SCAN or might become so, and the hybrid hasn't tested any other charge. The valence-band top is the perfect cell's highest level, moved by r²SCAN's step from its k-point to the true top, and the gap of 1.1 eV is DD-RSH-CAM's by our DFT code. These values leave out spin–orbit coupling, which narrows the ground state's gap by 0.52 eV. DD-RSH-CAM's share of exact exchange falls from 100% at short range to 11% at long range, which is the inverse of the crystal's electronic permittivity, and is half way between at 0.4 Å.", "As the Fermi level rises through the gap, the defect's charge goes from +3 to +1, then 0. (+3/+1) lies 0.42 eV above the valence-band top and 0.70 eV below the conduction-band bottom. It takes more than one electron at once, but there the charge +2 lies 0.08 eV higher, so near that a negative U isn't shown. (+1/0) lies 0.65 eV above the valence-band top and 0.47 eV below the conduction-band bottom. No negative state was found to be stable in the gap (though the crossing (0/−1) lies only 0.49 eV inside the conduction band).", "Counting from the valence-band top, the study from r²SCAN+rVV10's energies, in HSE06's gap of 1.1 eV, has (+3/+1) at 0.39 eV; (+1/0) at 0.49 eV. That puts (+3/+1) 0.68 eV and (+1/0) 0.58 eV below HSE06's conduction-band bottom.", "At a charge of 0, with one unpaired electron and 80% of the atoms' spin on five Ba, it has 2 Bi at 3.16 to 3.21 Å and 4 Ba at 3.25 to 3.82 Å, where O had 5 Ba at 2.65 to 2.70 Å (of which 3 Ba are now 4.16 to 5.57 Å away), and lies 3.2 Å off the site, and one Ba atom has moved 1.3 Å away from the defect's site. At a charge of +1, it has 2 Bi at 3.20 Å and 3 Ba at 3.25 to 3.38 Å, where O had 5 Ba at 2.65 to 2.70 Å (of which 3 Ba are now 4.11 to 5.33 Å away), and lies 3.1 Å off the site, and one Ba atom has moved 1.5 Å away from the defect's site. At a charge of +3, it has 2 Bi at 3.18 Å, 1 O at 3.58 Å and 5 Ba at 3.68 to 3.75 Å, where O had 5 Ba at 2.65 to 2.70 Å (of which 2 Ba are now 4.33 to 4.86 Å away), and lies 2.3 Å off the site, and 2 Ba atoms have moved 2.9 to 3.6 Å off their sites.", "At a charge of 0, +1 and +3 it has moved so far that it is really an interstitial beside a vacancy. Only the nearest neighbours are listed, so longer bonds may be left out."], "on_the_method": {"known_error": "This sort of defect wasn't checked systematically, but donors' levels deeper than 0.1 eV were 0.4 eV from measured ones on average, and anion vacancies' 0.2 eV."}}, "run_times": {"this_property": ["Our DFT code, r²SCAN DFPT permittivity and Born charges with their ground state (7 atoms, 100 k-points, 600-point k-mesh for the density and further k-points of its own for the field's response): 94 s on 4 vCPUs (AMD EPYC 9R45).", "Our DFT code, RPA@r²SCAN dielectric matrix at one q-point with its ground state (7 atoms, 9 k-points, 1,083 empty bands, 150 eV screening cutoff): 38 s on 16 vCPUs (AMD EPYC).", "Our DFT code, DD-RSH-CAM single point (7 atoms, 75 k-points): 40 s on 16 vCPUs (AMD EPYC).", "Our DFT code, DD-RSH-CAM's screened stand-in single point with band energies (7 atoms, 75 k-points, bands at 1 k-point): 74 s on 16 vCPUs (AMD EPYC).", "Our DFT code, r²SCAN single point, 2 runs (7 atoms): 6 s (36 k-points) and 18 s (147 k-points) on 4 vCPUs (Intel Xeon).", "Our DFT code, r²SCAN single point with band energies, 2 runs (7 atoms, 100 k-points): 8 s (bands at 3 k-points) and 15 s (bands at 59 k-points) on 4 vCPUs.", "Our DFT code, HSE06 single point with band energies (7 atoms, 75 k-points, bands at 1 k-point): 65 s on 16 vCPUs (AMD EPYC).", "Our DFT code, r²SCAN single point with band energies (7 atoms, 64 k-points, bands at 4 k-points): 9 s on 4 vCPUs (AMD EPYC).", "Our DFT code, r²SCAN DFPT Γ-point phonons, permittivity and Born charges with their ground state (7 atoms, 100 k-points, 600-point k-mesh for the density and further k-points of its own for the field's response): 52 s on 16 vCPUs (AMD EPYC).", "pydefect, finite-size charge corrections, 24 runs: 2 to 3 s each on 4 vCPUs, summing to 56 s.", "Its runs, timed or not, include those on the perfect crystal, and the semilocal search for the defect's structures."]}}